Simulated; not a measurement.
{"formula": "Al", "space_group": "Fm-3m", "property": "dilute substitutional solute", "of": {"solute": "Sr"}, "method": {"name": "r²SCAN supercell, relaxed in a fixed cell and corrected for its strain", "program": "dft", "known_error": "In pure non-magnetic metals, plain r²SCAN missed 22 measured heats of solution by 0.13 eV on average and up to 0.5, 32 changes of volume by 0.6 Å³ and up to 3.8, with transition metals' the worst, and 18 bindings with a vacancy by 0.07 eV and up to 0.2, and all three heats at saturation were 0.3 to 0.7 eV too high."}, "notes": ["One atom of Sr took the place of one of Al in a supercell of 48 atoms that repeats every 9.8 Å, and the atoms were relaxed in the fixed cell.", "No site between the atoms was calculated. Each relaxation kept its starting symmetry, so a lower form with less would have been missed. Zero-point motion and the entropy of vibrations are left out."], "caution": "Some of these results are doubtful; see the notes after them.", "structure": {"cell": {"a": 3.993}, "sites": [["Al", "4a", 0, 0, 0]], "relaxed_in": "r²SCAN", "starting_structure": "a measured one from the Crystallography Open Database"}, "values": {"replaces": "Al", "heat_of_solution_from_its_element_eV": 1.75, "heat_of_solution_at_saturation_eV": 3.05, "change_of_volume_Å3_per_solute_atom": 25.7, "strongest_binding_with_a_neighbouring_vacancy_eV": 0.66}, "ground_state": {"method": "r²SCAN", "program": "dft", "energy_above_hull_meV_per_atom": 0, "magnetic_order": "none"}, "notes_on_the_results": {"notes": ["Its heat of solution is 1.75 eV, counted from fcc Sr (space group Fm-3m, ferromagnetic in r²SCAN, unlike the real metal; the moments lower it by about 8 meV per atom). At saturation the heat is 3.05 eV, with a chemical potential, counted from the element at 0 K, of −1.30 eV for Sr, in equilibrium with solid SrAl₄ from the Materials Project. The higher that is, the less dissolves.", "Relaxing moves the nearest atoms: 12 Al by 0.15 Å outwards on average. By the cell's stress and the host's bulk modulus, each atom of Sr would swell the crystal by 25.7 Å³, or 161% of a mean atom's volume. For the fixed cell's strain, 0.16 eV has been taken off its energy there. For so large a misfit, larger cells changed the heats by up to 0.2 eV in our tests. No moment was put on the solute.", "Its binding energy with a vacancy of Al at 2.82 Å is 0.66 eV, so they attract. There the Sr moves 0.83 Å towards the empty site, which is 29% of the way. That is counted from the solute and the vacancy in cells of their own, with every cell corrected for its strain.", "The remaining notes are on the crystal's structure and ground state.", "Learned potentials relaxed some other structures of this formula and put them higher, and DFT didn't calculate them, so one may still be lower."]}, "run_times": {"this_property": ["Choice of a supercell: 5 s on 16 vCPUs (Intel Xeon).", "r²SCAN single point, 3 runs (1 atom, 10,080 k-points): 21 to 46 s each on 4 vCPUs (Intel Xeon), summing to 1.8 min.", "r²SCAN single point, 3 runs (210 k-points): from 54 s (48 atoms) to 1.9 min (47 atoms) on 16 vCPUs, summing to 3.9 min.", "r²SCAN relaxation in a fixed cell, 6 runs (3×3×3 k-mesh): from 11 s (48 atoms, 3 steps) to 31 s (47 atoms, 7 steps) on 16 vCPUs, summing to 1.9 min.", "Together these used 1.7 vCPU-hours.", "Its runs, timed or not, include those on the perfect crystal, but not any shared ones behind its elements' energies and its competing phases."]}}